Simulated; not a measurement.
{"formula": "Sr3WO6", "space_group": "R-3", "property": "lattice thermal conductivity", "of": {"temperature_K": 600}, "method": {"name": "the phonons' Boltzmann equation with three-phonon, four-phonon and isotope scattering, and wave-like tunnelling between branches, on forces from r²SCAN", "program": "The DFT code, phono3py 4.13 and FourPhonon 1.3, with our own scripts for the force constants", "known_error": "In our test of r²SCAN near 300 K on 7 crystals with such strongly damped phonons, it was typically a factor of 1.4 from the measured value, and mostly too low."}, "notes": ["The crystal is taken as perfectly ordered, and any mixing of its elements on one kind of site, as in a solid solution, would usually lower the conductivity, and greatly if their masses differ widely.", "The conductivity is a mean over directions, for the perfect lattice as it is at 0 K, whether or not that survives to this temperature.", "The force constants were fitted to the forces in 70 randomly displaced supercells, with Born charges found by perturbation theory with r²SCAN.", "The strongest bonds set the cubic forces' share, which says little of a loosely held atom.", "The carriers' medians are weighted by the heat that each mode carries, and that of the free path needn't be the product of the other two. These medians follow whichever modes still carry the heat, so more scattering can raise them.", "Branches are counted from the lowest at each wavevector.", "The phonons' mesh has 375 wavevectors, and a listed mode's share of the heat is that of all its equivalent wavevectors together. The modes nearest Γ also stand for the longer waves that the mesh misses, so their shares, and those of the lowest frequencies, depend on the mesh.", "Tunnelling between branches is in the conductivity, and is left out of the shares of the heat and of the medians.", "An element's sites are numbered in the order in which the structure lists them.", "Wavevectors q are in the reciprocal axes of the conventional cell.", "The values leave out spin–orbit coupling.", "The remaining notes are on the crystal's structure and ground state.", "In a wide-gap oxide of Ti, V, Nb, Ta, Mo or W, the gap in r²SCAN is typically 0 to 15% below the measured edge of absorption, by our tests."], "caution": "Some of these results are doubtful; see the notes after them.", "values": {"conductivity_W_per_m_K": 2.8, "conductivity_by_axis_W_per_m_K": {"a": 2.9, "b": 2.9, "c": 2.5}, "isotopically_pure_conductivity_W_per_m_K": 2.8, "conductivity_in_100_nm_grains_W_per_m_K": 2.1, "conductivity_by_axis_within_one_100_nm_grain_W_per_m_K": {"a": 2.2, "b": 2.2, "c": 1.9}, "frequency_below_which_heat_is_carried_in_100_nm_grains_cm-1": {"50%": 50, "90%": 146}, "percent_of_heat_by_the_lowest_three_branches_in_100_nm_grains": 76, "lattice_thermal_diffusivity_mm2_per_s": 1.1, "isochoric_heat_capacity_MJ_per_m3_K": 2.44, "heat_carriers": {"median_free_path_nm": 31, "median_speed_km_per_s": 2.5, "median_lifetime_ps": 11, "percent_of_heat_capacity_that_carries_half_the_heat": 0.5}, "frequency_below_which_heat_is_carried_cm-1": {"50%": 46, "90%": 114}, "percent_of_heat_by_frequency_cm-1": {"0 to 20": 8, "20 to 40": 30, "40 to 60": 31, "60 to 80": 15, "80 to 100": 4, "100 to 120": 2, "120 to 140": 2, "140 to 160": 2, "160 to 180": 1, "over 180": 4}, "percent_of_heat_by_branch": {"1": 26, "2": 29, "3": 27, "4": 2, "5": 2, "6": 1, "7 to 60": 11}, "modes_that_carry_the_most_heat": [{"branch": 3, "at": "q = (1/5, 0, 0)", "equivalent_wavevectors": 6, "frequency_cm-1": 42, "speed_km_per_s": 5.2, "lifetime_ps": 17, "percent_of_heat": 8.1}, {"branch": 2, "at": "q = (1/5, 0, 0)", "equivalent_wavevectors": 6, "frequency_cm-1": 23, "speed_km_per_s": 3.0, "lifetime_ps": 37, "percent_of_heat": 5.7}, {"branch": 1, "at": "q = (1/5, 0, 0)", "equivalent_wavevectors": 6, "frequency_cm-1": 17, "speed_km_per_s": 2.2, "lifetime_ps": 47, "percent_of_heat": 3.9}, {"branch": 3, "at": "q = (0, 1/5, 1/5)", "equivalent_wavevectors": 6, "frequency_cm-1": 50, "speed_km_per_s": 5.0, "lifetime_ps": 11, "percent_of_heat": 3.8}, {"branch": 2, "at": "q = (1/5, 0, 1/5)", "equivalent_wavevectors": 6, "frequency_cm-1": 28, "speed_km_per_s": 2.9, "lifetime_ps": 26, "percent_of_heat": 3.0}, {"branch": 3, "at": "q = (1/5, 0, 1/5)", "equivalent_wavevectors": 6, "frequency_cm-1": 50, "speed_km_per_s": 5.0, "lifetime_ps": 8.4, "percent_of_heat": 2.9}, {"branch": 3, "at": "q = (0, 0, 1/5)", "equivalent_wavevectors": 2, "frequency_cm-1": 29, "speed_km_per_s": 4.8, "lifetime_ps": 27, "percent_of_heat": 2.8}, {"branch": 2, "at": "q = (0, 1/5, 1/5)", "equivalent_wavevectors": 6, "frequency_cm-1": 26, "speed_km_per_s": 2.8, "lifetime_ps": 22, "percent_of_heat": 2.5}], "heat_capacity_weighted_anharmonic_linewidth_percent_of_frequency": 5.2, "cubic_forces_at_classical_thermal_displacements_percent_of_harmonic": 23, "four_phonon_percent_of_heat_carrying_phonons_scattering": 7, "tunnelling_percent_of_conductivity": 17}, "structure": {"cell": {"a": 9.828, "c": 11.479}, "sites": [["Sr", "18f", 0.0403, 0.2696, 0.2061], ["W", "3a", 0, 0, 0], ["W", "3b", 0, 0, 0.5], ["O", "18f", 0.0256, 0.1707, 0.9013], ["O", "18f", 0.0259, 0.1764, 0.4071]], "relaxed_in": "r²SCAN", "starting_structure": "a calculated one from the Alexandria database"}, "ground_state": {"method": "r²SCAN", "program": "dft", "energy_above_hull_meV_per_atom": 22, "magnetic_order": "none"}, "notes_on_the_results": {"notes": ["The conductivity would be 7% higher without four-phonon scattering, and unchanged in the relaxation-time approximation.", "Our own correction for the longest sound waves, which phono3py's mesh samples poorly, gives 14% of the conductivity.", "The grains' walls are taken to scatter every phonon. The conductivity in grains includes 0.48 W/(m K) of tunnelling, which was calculated again with the walls' scattering added to the modes' widths. The values by axis within one grain include tunnelling.", "Tunnelling isn't calculated again for the mean values without four-phonon scattering and with one isotope of each element, but is held at 0.49 W/(m K).", "By the fitted force constants, the lowest optical mode at Γ is 84 cm⁻¹, with 61% of its kinetic energy on Sr, 28% on W (20% on W1) and 10% on O; and the lowest mode of the waves that double the cell, at q = (1/2, 0, 1/2), is 55 cm⁻¹, with 50% of its kinetic energy on Sr, 36% on W (36% on W2) and 14% on O (12% on O2). A mode can be low because its atoms are heavy, so these shares needn't show which atom is held most loosely.", "At 600 K its phonons are strongly damped. Heat then also shifts their frequencies, which is left out, and can change the value by a third or more.", "A separate calculation of its harmonic spectrum, by frozen waves, found no imaginary mode at its own wavevectors.", "The remaining notes are on the crystal's structure and ground state.", "The crystal lies 22 meV per atom above another structure of this formula, one from the Materials Project in space group P1."]}, "run_times": {"this_property": ["Drawing of randomly displaced supercells: 2 s on 4 vCPUs (Intel Xeon).", "r²SCAN single point, 62 runs: from 7 s (100 atoms, 2 k-points) to 39 s (100 atoms, 2×2×2 k-mesh) on 16 vCPUs, summing to 17 min.", "r²SCAN single point, 12 runs (60 atoms, 4 k-points): 22 to 34 s each on 4 vCPUs (AMD EPYC), summing to 5.0 min.", "r²SCAN DFPT permittivity and Born charges with their ground state (20 atoms, 32 k-points, further k-points of its own for the field's response): 14 s on 16 vCPUs (AMD EPYC).", "phono3py and FourPhonon, phonon Boltzmann transport with three-phonon scattering and randomly sampled four-phonon processes, after a fit of force constants to given forces (20 atoms, 375 three-phonon q-points): 4.8 min on 16 vCPUs (AMD EPYC).", "Together these used 6.2 vCPU-hours."]}}